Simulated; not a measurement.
{"formula": "Y4GeTe3", "space_group": "Cmmm", "property": "optical response and colour of a metal", "method": {"name": "r²SCAN+rVV10", "program": "dft", "known_error": "In our tests on 21 metals, its reflectance near 633 nm missed the measured one by 4 percentage points in the median, but by 19 to 28 in copper, TiN and AuAl₂, and in an earlier test by 38 in VN."}, "notes": ["The spectrum is that of independent particles, without local fields or spin–orbit coupling. The free electrons' damping isn't calculated, but taken as 0.1 eV. The transitions between bands are smeared by 0.1 eV, and their lifetimes, which would smooth peaks and dips, are left out.", "A reflectance is a flat surface's at normal incidence, and the colour is that of its mirror reflection in daylight. They and ε are means over polarisations. The film is free-standing and has that mean ε, and the sunlight is AM1.5G. The sphere is far smaller than the wavelength, and a value for a range is a mean over photon energy. The dip is the lowest clear local minimum from 390 to 750 nm, and its place is only rough.", "The lowest plasmon is taken as the first energy at which ε₁ rises through zero with an ε₂ under 2, or under 5 if that zero is sharp. The strongest peak of energy loss can lie far higher. Over 8 eV ε₁ often grazes zero, so the plasmon can be many eV wide, and another zero could have counted. Its energy hasn't been tested against measurement."], "structure": {"cell": {"a": 8.679, "b": 12.172, "c": 4.273}, "sites": [["Y", "4g", 0.276, 0, 0], ["Y", "4j", 0, 0.2659, 0.5], ["Ge", "2c", 0.5, 0, 0.5], ["Te", "2d", 0, 0, 0.5], ["Te", "4e", 0.25, 0.25, 0]], "relaxed_in": "r²SCAN+rVV10", "starting_structure": "a calculated one from the Alexandria database"}, "values": {"unscreened_plasma_energy_of_free_electrons_eV": 3.52, "least_unscreened_plasma_energy_over_polarisations_eV": 3.45, "polarisation_of_plasmon_and_onset": "none, as they are those of the mean ε", "lowest_plasmon_eV": 16.04, "interband_onset_eV": null, "reflectance_percent": {"450 nm": 27, "550 nm": 31, "633 nm": 30, "650 nm": 30}, "permittivity_at_633_nm": {"ε1": 5.5, "ε2": 7.2}, "dip_in_reflectance": {"wavelength_nm": 430, "reflectance_percent": 26}, "interband_ε2": {"0.5 eV": 12, "0.75 eV": 5.7, "1 eV": 7.7, "1.25 eV": 4.6, "1.5 eV": 4.4, "2 eV": 7.2, "3 eV": 5.8, "5 eV": 10}, "colour_CIELAB": {"L*": 62, "a*": -3, "b*": 5, "C*": 6}, "sunlight_absorbed_by_an_opaque_piece_percent": 61, "daylight_through_a_10_nm_film_percent": 49, "width_of_hyperbolic_range_eV": 0.0, "absorption_of_a_small_sphere_in_water_um2_per_um3": {"400 to 700 nm": 15, "700 to 1350 nm": 14}, "mean_interband_ε2_from_800_to_2500_nm": 6.0}, "ground_state": {"method": "r²SCAN+rVV10", "program": "dft", "energy_above_hull_meV_per_atom": 4, "magnetic_order": "none"}, "notes_on_the_results": {"notes": ["The free electrons' plasma energy is 3.52 eV (3.5 along a, 3.4 along b and 3.7 along c). The mean ε₁ first rises through zero at 1.32 eV, but with an ε₂ of 4.8 that is too damped to count as a plasmon. With such a loss a zero counts only if its width is under a fifth of its energy, and this one's width is 0.49 eV. The lowest zero that is sharp, or has little loss, is the plasmon at 16.04 eV.", "Up to 8 eV, the mean ε₂ of the transitions between bands has local peaks of 7.6 at 2.2 eV and 11 at 4.6 eV. It is already over 1 at 0.3 eV, the lowest energy that is looked at, so no onset is given. A clear window, in which it stays under 1 just above the plasmon, is looked for only where the plasmon lies under 5 eV.", "At 633 nm, depending on the polarisation, it reflects 33% along a, 30% along b and 28% along c, a contrast of 4 points by the unrounded values.", "Between 0.5 and 5 eV, a small sphere of it in water absorbs with its most prominent peak at 1.20 eV, where its cross-section for each volume is 24 μm² per μm³ and ε is −3.1 + 3.7i for the polarisation that absorbs most. By 5 eV that cross-section has risen further, to 42. The sphere's plasmon needs ε₁ near −3.5 and a small ε₂.", "From 5.40 eV to 5.74 eV, ε₁ is negative for one polarisation and positive for another, and that is the widest of several such stretches. But to count as hyperbolic it has to be larger in size than ε₂ in both, and no such range is 0.05 eV wide. Within that stretch it comes nearest at 5.50 eV, where ε is 0.84 + 9.1i along a, 0.17 + 8.8i along b and −0.83 + 9.5i along c."]}, "run_times": {"this_property": ["r²SCAN+rVV10 single point with independent-particle optics (8 atoms, 250 k-points, 82 empty bands): 47 min on 4 vCPUs (AMD EPYC)."]}}